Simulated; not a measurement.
{"formula": "CsLiPbSe2", "space_group": "C2/m", "property": "band gap", "method": {"name": "HSE06, without phonons or spin–orbit coupling, but for the values that name the coupling", "program": "dft", "known_error": "In our tests on 56 compounds of Tl, Pb or Bi, HSE06 without spin–orbit coupling missed the measured gap by 0.5 eV on average, and was usually too wide."}, "notes": ["HSE06's band edges were sought on its k-mesh, at points where the ground state's bands lie at or near their edges, and where its own levels pointed to a narrower gap. So a place that symmetry doesn't fix is usually taken from those bands, and is only rough.", "The change that spin–orbit coupling makes to the gap is from HSE06 made self-consistent with it.", "In our tests on 16 gaps under 4 eV, HSE06 with the coupling was 0.2 eV narrower than measured on average, and it can be 1 eV narrower in an ionic crystal.", "Coordinates of k are in the reciprocal axes of the conventional cell."], "caution": "The crystal's structure or ground state is in some doubt; see the notes after the results.", "structure": {"cell": {"a": 15.269, "b": 4.474, "c": 9.86, "beta": 90.69}, "sites": [["Cs", "4i", 0.1616, 0, 0.1815], ["Li", "4i", 0.1937, 0, 0.5654], ["Pb", "4i", 0.4468, 0, 0.2874], ["Se", "4i", 0.1515, 0, 0.8194], ["Se", "4i", 0.3624, 0, 0.5313]], "relaxed_in": "r²SCAN+rVV10", "starting_structure": "a calculated one from the Alexandria database"}, "values": {"band_gap_eV": 2.18, "gap_type": "indirect", "valence_top_at": "near k = (1, 0.2, −0.5)", "conduction_bottom_at": "zone-boundary point k = (1, 0, 0)", "least_direct_gap_eV": 2.28, "least_direct_gap_at": "zone-boundary point k = (1, 0, 0)", "band_gap_with_spin_orbit_eV": 1.95, "least_direct_gap_with_spin_orbit_eV": 2.05}, "ground_state": {"method": "r²SCAN+rVV10", "program": "dft", "energy_above_hull_meV_per_atom": 28, "band_gap_eV": 1.87, "band_gap_with_spin_orbit_eV": 1.66, "magnetic_order": "none"}, "notes_on_the_results": {"notes": ["The remaining notes are on the crystal's structure and ground state.", "The crystal's strongest bonds, judged by their lengths, formed layers before its relaxation, and now form a three-dimensional network."]}, "run_times": {"this_property": ["HSE06 single point with band energies, 2 runs (10 atoms): 6 s (12 k-points, bands at 2 k-points) and 19 s (30 k-points, bands at 6 k-points) on 16 vCPUs.", "HSE06+SOC single point with band energies (10 atoms, 12 k-points, bands at 2 k-points): 3.1 min on 16 vCPUs (Intel Xeon).", "Together these used 56 vCPU-minutes."]}}